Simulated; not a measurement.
{"formula": "TaFe3", "space_group": "Fm-3m", "property": "relaxed structure and formation energy", "method": {"name": "r²SCAN", "program": "dft", "known_error": "On magnetic metals in our tests, it missed measured formation enthalpies by 0.08 eV per atom and volumes by 2% on average. Its competing phases and elements may have used any of our builds. Put on one zero, their energies agreed within 0.13 meV per atom in nine of ten, but about one magnetic run in fifty ended in another state."}, "notes": ["A learned potential took the relaxation's first steps, and DFT finished it. No distortion of lower symmetry was looked for, except any that an order of spins or orbitals brings, so the crystal may be unstable against one.", "The values with spin–orbit coupling rest on a further run, with no atom moved and the spins started along c. All the others leave it out.", "The hull is built from a list of measured and predicted phases of these elements, in the same method. Most of those were relaxed by a learned potential and then loosely by DFT, which in a few left the potential's cell as it was.", "In our tests the cohesive energies of 22 transition metals missed by 0.4 eV per atom on average, and a compound carries its elements' errors in proportion.", "The states at the Fermi level are averaged over about 0.1 eV.", "A label such as Fe1 counts that element's sites, in the structure's order.", "The formation energy is relative to bcc Ta and ferromagnetic bcc Fe.", "r²SCAN puts the magnetic metals Cr, Fe and Co too low in energy beside many of their compounds, so one that has been made can seem unstable, most of all where that element is among its competing phases. In our tests, the formation energies of CoSb, Co₂P, Zr₂Co, HfCo₂, FeGe, FeSi and Cr₃Si lay about 0.1 to 0.2 eV per atom above measured ones, but those of Pt's alloys with Cr or Fe (CrPt₃, FePt, FePt₃ and Fe₃Pt) lay about as far below.", "r²SCAN can give a metal moments that are too large, or that the real one lacks, and can choose the wrong order."], "values": {"formation_energy_eV_per_atom": -0.015, "energy_above_hull_meV_per_atom": 48, "cohesive_energy_eV_per_atom": 5.5, "band_gap_eV": 0.0, "states_at_fermi_level_per_eV_per_atom": 0.58, "unenhanced_sommerfeld_coefficient_mJ_per_K2_per_mol_of_atoms": 1.37, "density_g_per_cm3": 11.18, "volume_Å3_per_atom": 12.94, "magnetic_order": "ferrimagnetic", "kind_of_order_is_decided_in_this_method": true, "net_moment_μB_per_formula_unit": 5.77, "formation_energy_with_spin_orbit_eV_per_atom": -0.022, "band_gap_with_spin_orbit_eV": 0.0, "states_at_fermi_level_with_spin_orbit_per_eV_per_atom": 0.59, "dimensions_of_bonding": 3, "is_polar": false, "nearest_neighbours_Å": {"Fe–Fe": 2.56, "Ta–Fe": 2.56}, "neighbours": {"Ta": "14 Fe (8 at 2.56 and 6 at 2.96 Å)", "Fe1": "8 Fe at 2.56 Å and 6 Ta at 2.96 Å", "Fe2": "10 Fe (4 at 2.56 and 6 at 2.96 Å) and 4 Ta at 2.56 Å"}, "lowest_mixture_of_other_formulas": [{"formula": "TaFe5", "space_group": "F-43m", "share_of_atoms": 0.5, "formation_energy_eV_per_atom": -0.043, "structure_is_from": "Alexandria"}, {"formula": "TaFe2", "space_group": "P6_3/mmc", "share_of_atoms": 0.5, "formation_energy_eV_per_atom": -0.083, "structure_is_from": "the Materials Project"}], "energy_above_that_mixture_meV_per_atom": 48}, "structure": {"cell": {"a": 5.915}, "sites": [["Ta", "4a", 0, 0, 0], ["Fe", "4b", 0.5, 0.5, 0.5], ["Fe", "8c", 0.25, 0.25, 0.25]], "relaxed_in": "r²SCAN", "before_relaxation": {"source": "a calculated one from the Open Quantum Materials Database", "space_group": "Fm-3m", "cell": {"a": 5.885}, "sites": [["Ta", "4a", 0, 0, 0], ["Fe", "4b", 0.5, 0.5, 0.5], ["Fe", "8c", 0.25, 0.25, 0.25]]}}, "notes_on_the_results": {"notes": ["Another structure of this formula, one built by analogy with a form of Ta₃MnFe₈, in space group R3m, lies 47 meV per atom below the crystal. That structure has a formation energy of −0.062 eV per atom and 13.1 Å³ per atom, and is listed with 12 atoms in its primitive cell. On its own mesh of k-points, that structure's gap is zero in r²SCAN.", "The relaxed crystal is itself among the listed phases, one built by analogy with a form of VFe₃."]}, "run_times": {"relaxation_and_ground_state": ["The learned potential PET-OMat, first guess at the structure, which DFT may not use (4 atoms): 7 s on 4 vCPUs (Intel Xeon).", "r²SCAN single point, 4 runs (4 atoms, spin-polarised): from 6 s (6×6×6 k-mesh) to 9 s (1,024 k-points, light settings) on 4 vCPUs (AMD EPYC), summing to 29 s.", "r²SCAN relaxation (4 atoms, 9×9×9 k-mesh, spin-polarised, 6 steps): 5 s on 4 vCPUs (AMD EPYC).", "r²SCAN relaxation, 7 runs (spin-polarised): from 8 s (4 atoms, 16×16×16 k-mesh, 5 steps) to 18 s (16 atoms, 200 k-points, 7 steps) on 16 vCPUs (AMD EPYC), summing to 85 s.", "r²SCAN single point, 14 runs: from 4 s (4 atoms, 1,024 k-points, light settings) to 25 s (8 atoms, 864 k-points, spin-polarised) on 4 vCPUs (AMD EPYC), summing to 2.8 min.", "r²SCAN single point, 2 runs (16 atoms, spin-polarised): 10 s (256 k-points, light settings) and 22 s (420 k-points) on 16 vCPUs (AMD EPYC).", "r²SCAN single point with band energies (4 atoms, 16×16×16 k-mesh, bands at 145 k-points, spin-polarised): 22 s on 4 vCPUs (Intel Xeon).", "r²SCAN single point with density of states (4 atoms, 14×14×14 k-mesh, spin-polarised): 9 s on 4 vCPUs (AMD EPYC).", "r²SCAN+SOC single point with density of states (4 atoms, 14×14×14 k-mesh): 21 s on 16 vCPUs (Intel Xeon).", "Together these used 53 vCPU-minutes."]}}